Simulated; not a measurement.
{"formula": "LiPdPSe4", "space_group": "I4/mcm", "property": "band gap", "method": {"name": "HSE06, without phonons or spin–orbit coupling, but for the values that name the coupling", "program": "dft", "known_error": "In our tests on nine compounds of Pd, Pt or Ir without moments, none an oxide, fluoride or chloride, HSE06 missed the measured gap by 0.3 eV on average, either way."}, "notes": ["Coordinates of k are in the reciprocal axes of the conventional cell."], "values": {"band_gap_eV": 1.51, "gap_type": "indirect", "valence_top_at": "zone-boundary point k = (0, 0, 1)", "conduction_bottom_at": "zone-boundary point k = (0.5, 0.5, 0)", "least_direct_gap_eV": 2.0, "least_direct_gap_at": "Γ", "band_gap_with_spin_orbit_eV": 1.52}, "structure": {"cell": {"a": 7.349, "c": 13.031}, "sites": [["Li", "4a", 0, 0, 0.25], ["Pd", "4d", 0, 0.5, 0], ["P", "4b", 0, 0.5, 0.25], ["Se", "16l", 0.1611, 0.6611, 0.1385]], "relaxed_in": "r²SCAN", "starting_structure": "a calculated one from the Open Quantum Materials Database"}, "ground_state": {"method": "r²SCAN", "program": "dft", "energy_above_hull_meV_per_atom": 48, "band_gap_eV": 0.84, "magnetic_order": "none"}, "notes_on_the_results": {"notes": ["The gap with spin–orbit coupling is HSE06's, plus the 0.01 eV that the coupling adds to the gap in r²SCAN on this structure."]}, "run_times": {"this_property": ["HSE06 single point with band energies (14 atoms, 75 k-points, bands at 3 k-points): 71 s on 16 vCPUs (Intel Xeon).", "r²SCAN+SOC single point with band energies (14 atoms, 75 k-points, with a search for the band edges over many further k-points): 31 s on 16 vCPUs (Intel Xeon).", "Together these used 27 vCPU-minutes.", "Of these, the runs added for a study of the band edges with spin–orbit coupling (methods run: r²SCAN+SOC) used 8.3 vCPU-minutes.", "A calculation may also rest on runs that weren't added for it."]}}